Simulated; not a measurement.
{"formula": "Cs2LiVO4", "space_group": "Cmc2_1", "property": "lattice thermal conductivity", "of": {"temperature_K": 600}, "method": {"name": "the phonons' Boltzmann equation with three-phonon, four-phonon and isotope scattering, and wave-like tunnelling between branches, on forces from r²SCAN", "program": "The DFT code, phono3py 4.13 and FourPhonon 1.3, with our own scripts for the force constants", "known_error": "In our tests near 300 K, some in PBEsol, crystals that were too anharmonic for this method or had imaginary modes came out at 0.3 to 4 times the measured value."}, "notes": ["An element's sites are numbered in the order in which the structure lists them.", "Wavevectors q are in the reciprocal axes of the conventional cell. After ≡ comes the shortest equivalent one.", "The remaining notes are on the crystal's structure and ground state.", "In a chromate or an alkali metal's vanadate, the gap in r²SCAN can be too wide, as four were by 15 to 23% in our tests."], "caution": "Some of these results are doubtful; see the notes after them.", "values": {"conductivity_W_per_m_K": null}, "structure": {"cell": {"a": 6.029, "b": 12.244, "c": 8.2}, "sites": [["Cs", "4a", 0, 0.0704, 0], ["Cs", "4a", 0, 0.3935, 0.1363], ["Li", "4a", 0, 0.2044, 0.4144], ["V", "4a", 0, 0.2999, 0.6961], ["O", "4a", 0, 0.1629, 0.6508], ["O", "4a", 0, 0.3612, 0.5084], ["O", "8b", 0.2344, 0.3356, 0.8021]], "relaxed_in": "r²SCAN", "starting_structure": "a measured one from the Crystallography Open Database"}, "ground_state": {"method": "r²SCAN", "program": "dft", "energy_above_hull_meV_per_atom": 0, "magnetic_order": "none"}, "notes_on_the_results": {"notes": ["The conductivity isn't settled, since at 600 K the calculated widths of its phonons are on average 12.9% of their frequencies, and we trust this perturbation theory only up to 8%. Without four-phonon scattering, whose calculated rates are unsure once they are so high, the mean width would be 7.3%. The fitted force constants give no imaginary phonon.", "The solution itself came to 0.68 W/(m K), as a mean over directions. That and the figures below may be far off, and count as no values. In our tests, crystals that were too anharmonic mostly came out at 0.4 to 0.9 times their measured conductivities, but CuI at 4 times. The force constants were fitted to the forces in 86 randomly displaced supercells, with Born charges found by perturbation theory with r²SCAN.", "By direction, the solution came to 0.89 W/(m K) along a, 0.47 along b and 0.67 along c.", "The heat capacity is 2.03 MJ/(m³ K). In displacements as large as classical thermal motion's, the cubic forces are 24% of the harmonic ones. The strongest bonds set that figure, which says little of a loosely held atom. Over all the modes, most of which carry little heat, the phonons' widths are on average 12.9% of their frequencies, and would be 7.3% without four-phonon scattering. Four-phonon collisions make 29% of the scattering of those that carry the heat.", "Half of the heat is carried by phonons below 33 cm⁻¹, and nine tenths below 151, in a spectrum that reaches 886 and whose widest gap runs from 526 to 799. Half is carried by free paths of over 4.6 nm, in modes that hold 1.0% of the heat capacity. Half is carried by phonons that are faster than 1.7 km/s, and half by those that live longer than 2.3 ps. These medians follow whichever modes still carry the heat, so more scattering can raise them.", "By frequency, in steps of 50 cm⁻¹ from zero, the shares of the heat are 72, 12, 6, 3, 0, 0, 1 and 3%, with 2% above 400. By branch, counted from the lowest at each wavevector, the first 6 carry 26, 22, 22, 3, 2 and 1%, and the other 42 together 25%.", "These are the 8 modes with the largest shares of the heat on this mesh of 450 wavevectors, each with its number of equivalent wavevectors, its frequency, speed and lifetime, and their joint share: branch 3 at q = (1/9, 1/5, 0), ×4, 29 cm⁻¹, 3.5 km/s, 5.7 ps, 3.5%; branch 3 at q = (0, 1/5, 0), ×2, 18 cm⁻¹, 3.2 km/s, 14 ps, 3.4%; branch 3 at q = (1/9, 0, 0), ×2, 27 cm⁻¹, 3.9 km/s, 7.0 ps, 3.1%; branch 3 at q = (0, 1/5, 1/5), ×4, 32 cm⁻¹, 3.1 km/s, 3.7 ps, 2.3%; branch 2 at q = (1/9, 1/5, 0), ×4, 18 cm⁻¹, 2.2 km/s, 9.2 ps, 2.2%; branch 3 at q = (1/9, 1/5, 1/5), ×8, 37 cm⁻¹, 2.8 km/s, 2.7 ps, 2.1%; branch 1 at q = (1/9, 1/5, 1/5), ×8, 19 cm⁻¹, 1.9 km/s, 5.6 ps, 2.1%; branch 2 at q = (1/9, 0, 0), ×2, 11 cm⁻¹, 1.7 km/s, 23 ps, 2.0%. The modes nearest Γ also stand for the longer waves that the mesh misses, so their shares, and those of the lowest frequencies, depend on the mesh. The four-phonon rates are sampled at random, so the lifetime and share of a mode that is scattered mostly that way can be far off.", "It would be 26% higher without four-phonon scattering, the same with one isotope of each element, and the same by relaxation times, which treat every collision as resisting the flow. Tunnelling between modes gives 48% of it, or 0.32 W/(m K), which is left out of the shares of the heat above. Our own correction for the longest sound waves, which phono3py's mesh samples poorly, gives 7% of the conductivity. In grains of 100 nm, whose walls scatter every phonon, it is 0.65 W/(m K), or 96% as much. That includes 0.32 W/(m K) of tunnelling, which was calculated again with the walls' scattering added to the modes' widths. Of the heat in those grains, tunnelling aside, half is carried below 34 cm⁻¹ and nine tenths below 156, and the lowest three branches carry 68%. With tunnelling, the conductivity within such a grain is 0.85 W/(m K) along a, 0.44 along b and 0.65 along c. Tunnelling isn't calculated again for the mean values without four-phonon scattering and with one isotope of each element, but is held at 0.32 W/(m K).", "By the fitted force constants, the lowest optical mode at Γ is 45 cm⁻¹, moving the atoms mostly along a, with 86% of its kinetic energy on Cs (47% on Cs2 and 39% on Cs1) and 11% on O; and the lowest mode of the waves that double the cell, at the zone-boundary point q = (1, 0, 0) ≡ (0, 1, 0), is 17 cm⁻¹, moving the atoms mostly along c, with 69% of its kinetic energy on Cs (37% on Cs2 and 33% on Cs1), 16% on O and 13% on V. Under 40 cm⁻¹ the fit can be off by tens of cm⁻¹, and can hide a weak instability. A mode can be low because its atoms are heavy, so these shares needn't show which atom is held most loosely.", "At 600 K its phonons are strongly damped. Heat then also shifts their frequencies, which is left out, and can change the value by a third or more.", "A separate calculation of its harmonic spectrum, by frozen waves, found no imaginary mode at its own wavevectors."]}, "run_times": {"this_property": ["Drawing of randomly displaced supercells: 1 s on 4 vCPUs (AMD EPYC).", "r²SCAN single point, 82 runs: from 6 s (80 atoms, 2 k-points) to 19 s (80 atoms, 2×2×2 k-mesh) on 16 vCPUs, summing to 14 min.", "r²SCAN single point, 8 runs: from 14 s to 20 s (both of those: 48 atoms, 4 k-points) on 4 vCPUs (AMD EPYC), summing to 2.2 min.", "r²SCAN DFPT permittivity and Born charges with their ground state (16 atoms, 45 k-points, further k-points of its own for the field's response): 13 s on 16 vCPUs (AMD EPYC).", "phono3py and FourPhonon, phonon Boltzmann transport with three-phonon scattering and randomly sampled four-phonon processes, after a fit of force constants to given forces (16 atoms, 450 three-phonon q-points): 2.5 min on 16 vCPUs (AMD EPYC).", "Together these used 4.6 vCPU-hours."]}}